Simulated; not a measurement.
{"formula": "MnNiRhPt", "space_group": "Pmmm", "property": "Bader charges", "method": {"name": "r²SCAN, with Bader's analysis of the density", "program": "our DFT code", "known_error": "In our tests on over 100 crystals, our DFT code's and VASP's mean charges of an element differed by 0.01 e in the median, and by about 0.3 e at most, in perchlorates, where our DFT code's match a calculation with all the electrons."}, "notes": ["A Bader charge is not an oxidation state: in a salt it's usually smaller, and in an alloy it also counts how the atoms share the space.", "Our own script averages the atoms' charges, and gives any maximum of the density on a bond between two like atoms of a non-metal or metalloid to those atoms.", "Electrons between the atoms, as in an electride, count as an atom's unless the density has a maximum there.", "The values leave out spin–orbit coupling.", "The remaining notes are on the crystal's structure and ground state.", "r²SCAN can give a metal moments that are too large, or that the real one lacks, and can choose the wrong order."], "caution": "The crystal's structure or ground state is in some doubt; see the notes after the results.", "structure": {"cell": {"a": 3.602, "b": 3.825, "c": 3.895}, "sites": [["Mn", "1a", 0, 0, 0], ["Ni", "1g", 0, 0.5, 0.5], ["Rh", "1f", 0.5, 0.5, 0], ["Pt", "1d", 0.5, 0, 0.5]], "relaxed_in": "r²SCAN", "starting_structure": "a calculated one from the Open Quantum Materials Database"}, "values": {"mean_charges_e": {"Mn": 0.96, "Ni": 0.2, "Rh": -0.34, "Pt": -0.81}, "mean_basin_volumes_Å3": {"Mn": 9.7, "Ni": 10.8, "Rh": 15.4, "Pt": 17.8}}, "ground_state": {"method": "r²SCAN", "program": "our DFT code", "energy_above_hull_meV_per_atom": 50, "magnetic_order": "ferrimagnetic"}, "notes_on_the_results": {"notes": ["The remaining notes are on the crystal's structure and ground state.", "In its magnetic order, a distortion shifts atoms by up to 0.01 Å, which is averaged out in the structure that is given."]}, "run_times": {"this_property": ["Our DFT code, r²SCAN single point with Bader charges (8 atoms, 784 k-points, spin-polarised): 42 s on 16 vCPUs (AMD EPYC)."]}}